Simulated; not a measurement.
{"formula": "GdRh4Cd", "space_group": "F-43m", "property": "optical response and colour of a metal", "method": {"name": "r²SCAN", "program": "dft", "known_error": "In our tests on 21 metals, its reflectance near 633 nm missed the measured one by 4 percentage points in the median, but by 19 to 28 in copper, TiN and AuAl₂, and in an earlier test by 38 in VN."}, "notes": ["The spectrum is that of independent particles, without local fields or spin–orbit coupling. The free electrons' damping isn't calculated, but taken as 0.1 eV. The transitions between bands are smeared by 0.1 eV, and their lifetimes, which would smooth peaks and dips, are left out.", "A reflectance is a flat surface's at normal incidence, and the colour is that of its mirror reflection in daylight. They and ε are means over polarisations. The film is free-standing and has that mean ε, and the sunlight is AM1.5G. The sphere is far smaller than the wavelength, and a value for a range is a mean over photon energy.", "These are the figures of the magnetic order that is given, and can change much with that order. The plasma energy and colour can be far off if the moments are false. r²SCAN misplaces the f levels of Gd, so the transitions from or to them are unreliable.", "The lowest plasmon is taken as the first energy at which ε₁ rises through zero with an ε₂ under 2, or under 5 if that zero is sharp. The strongest peak of energy loss can lie far higher. Over 8 eV ε₁ often grazes zero, so the plasmon can be many eV wide, and another zero could have counted. Its energy hasn't been tested against measurement.", "The remaining notes are on the crystal's structure and ground state.", "r²SCAN can choose the wrong magnetic order in a metal."], "values": {"unscreened_plasma_energy_of_free_electrons_eV": 4.27, "lowest_plasmon_eV": 10.04, "interband_onset_eV": null, "reflectance_percent": {"450 nm": 61, "550 nm": 63, "633 nm": 66, "650 nm": 66}, "permittivity_at_633_nm": {"ε1": -11, "ε2": 24}, "interband_ε2": {"0.5 eV": 110, "0.75 eV": 81, "1 eV": 59, "1.25 eV": 42, "1.5 eV": 30, "2 eV": 23, "3 eV": 12, "5 eV": 7.9}, "plasmonic_quality_−ε1/ε2_at_633_nm": 0.45, "colour_CIELAB": {"L*": 84, "a*": 1, "b*": 3, "C*": 3}, "sunlight_absorbed_by_an_opaque_piece_percent": 32, "daylight_through_a_10_nm_film_percent": 21, "absorption_of_a_small_sphere_in_water_um2_per_um3": {"400 to 700 nm": 16, "700 to 1350 nm": 3.5}, "mean_interband_ε2_from_800_to_2500_nm": 63}, "structure": {"cell": {"a": 7.421}, "sites": [["Gd", "4a", 0, 0, 0], ["Rh", "16e", 0.6244, 0.6244, 0.6244], ["Cd", "4c", 0.25, 0.25, 0.25]], "relaxed_in": "r²SCAN", "starting_structure": "a calculated one from the Open Quantum Materials Database"}, "ground_state": {"method": "r²SCAN", "program": "dft", "energy_above_hull_meV_per_atom": 1, "magnetic_order": "ferromagnetic"}, "notes_on_the_results": {"notes": ["With the transitions between bands, the lowest plasmon lies at 10.04 eV, where the mean ε₁ rises through zero and ε₂, with the free electrons' part, is 1.5.", "The mean ε₂ of the transitions between bands is already over 1 at 0.3 eV, the lowest energy that is looked at, so no onset is given. A clear window, in which it stays under 1 just above the plasmon, is looked for only where the plasmon lies under 5 eV.", "The absorption of a small sphere of it in water has no strong, clear peak between 0.5 and 5 eV, but rises to 65 μm² per μm³ by 5 eV. The sphere's plasmon needs ε₁ near −3.5 and a small ε₂."]}, "run_times": {"this_property": ["r²SCAN single point with independent-particle optics (6 atoms, 1,024 k-points, 121 bands, k·p interpolation between the k-points, spin-polarised): 96 s on 4 vCPUs (Intel Xeon)."]}}